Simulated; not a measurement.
{"material": "amorphous SiO₂/largely crystalline HfO₂ with an oxide layer of 50% P and 50% Tc", "family": "dipole layers between amorphous silica and largely crystalline hafnia", "design": {"dopant": "P", "codopant": "Tc", "share": 50}, "added_cations_1e14_per_cm2": {"P": 3.63, "Tc": 3.63}, "method": "Learned potentials made this structure. NEP89 quenched the two films, and PET-MAD relaxed them, and then, with every mass set to 25 u, melted the middle of the stack at 5000 K, held it at 3200 K for 4.5 ps, cooled it to 1400 K in 9 ps and then to 100 K, and relaxed it. r²SCAN at 500 eV (PAW, Γ point, dipole correction) then relaxed it for up to 12 steps, towards 0.12 eV/Å. Atoms tagged 0 stayed where the potentials put them, and those tagged 2 moved as one body. The undoped stacks' and crystalline oxides' values were calculated beforehand in the DFT code, with the same PAW files. A threshold shift is the vacuum step of a blank, which is the same stack with a layer of HfO₂, less this stack's. In trials with P alone, no chain of bonds joined the silica to the hafnia in 3 of 16 cells. The shift of such a cell is that of two separate faces with the oxide between them, and not of a bonded gate stack. In trials with Tc alone, no chain of bonds joined the silica to the hafnia in 8 of 11 cells. The shift of such a cell is that of two separate faces with the oxide between them, and not of a bonded gate stack.", "check_against_measurements": "This method missed its check: for six elements, differences between mean shifts were 0.32 V off, where 0.25 was allowed and predicting no change gives 0.44. That supports a large change's direction, and not its size. The other quantities are unchecked. No measured shift was compared for P. No measured shift was compared for Tc.", "limits": "There is no silicon channel, gate metal or fixed charge, and the layer was put at the interface by hand. The potentials have no explicit long-range electrostatics. PET-MAD's energies favour large dipoles more than r²SCAN's do, so it probably exaggerates differences between layers. The slab's free faces can set its gap. The melt's height is fixed by an assumed volume for each oxide, which the added thickness mostly repeats.", "note": "This is one small glass. Its step scatters from glass to glass by 0.6 to 1.2 V, depending on the layer, so only the mean of many is a prediction. A state's shares are as the DFT code divides it among the atoms, and another division would give other shares.", "zero_of_the_shifts": "The blank only adds HfO₂ to HfO₂, which should shift nothing, yet its vacuum step lies 0.26 ± 0.05 V from that of the stack with no layer, for an unknown cause. So the zero of these shifts is unsure by about that much, and those from the blank were mostly more negative than the measured ones.", "r2SCAN": {"vacuum_step_hafnia_less_silica_eV": -2.086, "slab_gap_eV": 1.88, "highest_filled_state_shares": {"O": 0.95, "Si": 0.0, "Hf": 0.05, "Tc": 0.0, "P": 0.0}, "lowest_empty_state_shares": {"O": 0.49, "Si": 0.0, "Hf": 0.02, "Tc": 0.48, "P": 0.01}, "threshold_shift_V": 0.442, "largest_force_left_eV_per_angstrom": 0.114, "dopants": {"P": {"effective_coordination_number": 3.9, "oxygen_bond_angstrom": 1.534, "share_of_its_oxygens_on_Si": 0.0, "share_of_its_oxygens_on_Hf": 0.81}, "Tc": {"effective_coordination_number": 3.8, "oxygen_bond_angstrom": 1.706, "share_of_its_oxygens_on_Si": 0.0, "share_of_its_oxygens_on_Hf": 0.19}}, "Si_O_Si_bridges": 48, "oxygens_on_one_Si": 0, "O_O_bonds": 0}, "structure_from_the_learned_potentials": {"cell_angstrom": [10.5, 10.5, 32.0], "elements": "O O O O O O Si Si Si O O O Si O Si Si Si Si O O O O O Si O O O Si O O Si O O O Si O O O Si O O Si O O O O O Si Si O Si O O O O O Si O O Si O Si O Si Si Si O O Si O O O O Hf Hf O Hf Hf O O Hf O O O Hf O O O O O O O Hf O Hf O O O O O Hf Hf O O O Hf Hf Hf O Hf O Hf O O O Hf O Hf O O O O O Hf O O O O O Hf O O Hf O Hf O O O Hf O O Hf Hf O O O O O Tc P O O O O P O P O Tc O O O O O Tc O P O O O O O O Tc O O", "tags": "11001100000011010001100001110101101101101100000100001011100001010101011112222112122221212122212121222122211211112112121221211112221211111111221211111111111111111111111111111111", "positions_angstrom": [[0.795, 5.328, 12.505], [2.949, 5.476, 10.895], [2.245, 6.961, 6.254], [9.739, 0.756, 5.467], [1.13, 1.096, 11.478], [7.369, 10.167, 10.233], [4.377, 3.445, 7.035], [8.325, 4.834, 6.816], [2.793, 5.748, 7.182], [3.972, 4.904, 6.403], [1.731, 2.239, 9.105], [9.006, 8.667, 5.795], [5.012, 0.142, 12.409], [4.082, 9.4, 12.913], [6.05, 4.673, 9.043], [7.856, 0.283, 11.676], [5.438, 9.182, 6.871], [8.047, 7.608, 6.592], [8.058, 1.578, 7.238], [3.135, 2.766, 11.185], [3.604, 7.936, 10.776], [2.16, 9.079, 8.004], [0.265, 2.458, 7.044], [9.608, 6.411, 8.826], [4.755, 3.789, 8.595], [7.112, 3.935, 10.008], [2.817, 6.955, 13.057], [0.458, 10.132, 11.543], [3.973, 8.956, 6.196], [8.636, 4.296, 12.101], [6.451, 1.424, 7.116], [9.378, 10.258, 12.046], [3.358, 4.276, 13.167], [10.213, 9.863, 7.674], [10.107, 4.766, 11.484], [0.402, 3.5, 10.854], [1.187, 9.284, 5.597], [5.421, 5.973, 9.845], [4.206, 3.065, 12.389], [9.506, 5.06, 7.928], [9.695, 5.915, 10.378], [2.446, 5.474, 12.455], [5.422, 9.258, 8.514], [1.712, 4.614, 7.654], [3.032, 2.526, 6.921], [6.487, 8.022, 6.465], [5.645, 2.652, 6.404], [3.86, 6.499, 10.013], [9.346, 2.083, 6.378], [3.34, 6.514, 8.495], [2.411, 8.58, 6.468], [6.914, 4.845, 7.662], [6.621, 10.402, 12.714], [8.411, 7.38, 8.201], [0.404, 9.513, 10.072], [2.275, 4.243, 19.248], [1.619, 2.425, 10.696], [0.404, 7.352, 8.598], [8.251, 6.157, 5.878], [1.647, 2.975, 7.676], [6.047, 0.08, 6.312], [2.985, 8.379, 12.256], [5.942, 1.275, 8.648], [7.321, 3.443, 11.533], [10.173, 9.781, 6.053], [5.896, 10.427, 9.553], [8.738, 3.546, 5.894], [4.868, 0.183, 10.777], [0.667, 8.96, 8.618], [5.774, 3.591, 12.146], [1.52, 9.135, 12.304], [4.467, 1.564, 13.031], [7.092, 1.182, 20.684], [2.003, 4.412, 25.0], [9.0, 4.405, 25.007], [0.251, 0.27, 24.709], [0.257, 6.995, 26.102], [7.272, 7.947, 22.508], [5.567, 9.328, 22.961], [7.254, 5.52, 24.722], [5.719, 3.539, 19.21], [7.254, 0.271, 24.716], [5.506, 5.851, 26.533], [0.236, 2.992, 24.518], [3.753, 1.742, 26.102], [0.225, 7.566, 15.11], [2.001, 0.602, 26.519], [7.354, 3.772, 20.603], [5.5, 3.04, 26.486], [0.931, 1.665, 14.721], [2.011, 8.295, 26.465], [3.77, 8.244, 24.513], [0.248, 1.743, 26.101], [0.37, 5.691, 17.199], [3.761, 6.997, 26.101], [8.854, 1.512, 22.567], [9.007, 8.292, 26.479], [0.355, 0.249, 16.999], [2.007, 5.855, 26.525], [1.995, 3.042, 26.468], [5.507, 9.657, 24.997], [0.211, 7.906, 22.33], [9.003, 0.597, 26.526], [3.756, 0.271, 24.707], [5.511, 8.293, 26.476], [5.44, 10.254, 21.168], [7.225, 2.669, 22.34], [5.506, 4.406, 25.009], [4.375, 8.596, 20.844], [3.718, 2.413, 22.363], [2.077, 4.046, 22.606], [8.986, 10.477, 21.129], [5.498, 0.597, 26.524], [5.567, 1.585, 22.703], [6.711, 6.148, 21.258], [7.25, 1.743, 26.109], [7.338, 9.13, 20.972], [9.002, 9.656, 25.0], [9.54, 8.1, 17.553], [9.01, 5.85, 26.53], [3.761, 2.992, 24.52], [2.921, 0.405, 16.123], [3.758, 5.519, 24.717], [1.738, 0.208, 20.898], [1.916, 8.057, 17.336], [5.667, 4.347, 22.804], [3.705, 0.681, 21.248], [8.994, 3.04, 26.484], [7.249, 2.99, 24.524], [2.005, 9.661, 24.993], [1.932, 6.764, 22.473], [0.253, 5.518, 24.716], [3.615, 7.888, 22.467], [2.041, 9.3, 22.683], [0.16, 2.668, 22.355], [8.882, 4.094, 22.824], [0.127, 9.278, 20.87], [0.102, 6.48, 20.793], [1.768, 5.321, 20.936], [8.914, 6.775, 22.498], [0.251, 8.242, 24.516], [7.259, 6.997, 26.108], [8.926, 5.25, 21.073], [7.26, 8.241, 24.518], [1.835, 1.534, 22.552], [9.01, 9.304, 22.893], [2.343, 9.519, 19.28], [6.844, 2.052, 18.331], [5.252, 6.796, 17.735], [2.617, 2.91, 18.596], [5.884, 10.362, 19.055], [0.033, 1.298, 20.797], [6.796, 7.422, 17.684], [4.079, 2.923, 18.12], [2.651, 8.17, 18.73], [7.83, 1.907, 11.602], [5.468, 5.7, 22.069], [5.071, 5.562, 18.953], [1.479, 1.251, 16.254], [1.767, 2.823, 17.248], [5.457, 6.823, 23.139], [4.782, 6.25, 16.23], [2.414, 6.962, 19.568], [8.568, 5.817, 16.015], [0.299, 7.334, 16.767], [9.253, 3.377, 17.15], [7.106, 0.766, 19.096], [6.717, 4.456, 17.448], [4.146, 8.19, 18.177], [2.232, 1.719, 19.426], [8.487, 0.164, 18.99], [4.099, 5.842, 21.427], [4.54, 3.226, 20.73], [8.428, 4.817, 17.368], [8.733, 5.53, 18.956], [0.08, 4.038, 20.889]]}, "structure_after_r2SCAN": {"cell_angstrom": [10.5, 10.5, 32.0], "elements": "O O O O O O Si Si Si O O O Si O Si Si Si Si O O O O O Si O O O Si O O Si O O O Si O O O Si O O Si O O O O O Si Si O Si O O O O O Si O O Si O Si O Si Si Si O O Si O O O O Hf Hf O Hf Hf O O Hf O O O Hf O O O O O O O Hf O Hf O O O O O Hf Hf O O O Hf Hf Hf O Hf O Hf O O O Hf O Hf O O O O O Hf O O O O O Hf O O Hf O Hf O O O Hf O O Hf Hf O O O O O Tc P O O O O P O P O Tc O O O O O Tc O P O O O O O O Tc O O", "tags": "11001100000011010001100001110101101101101100000100001011100001010101011112222112122221212122212121222122211211112112121221211112221211111111221211111111111111111111111111111111", "positions_angstrom": [[0.798, 5.315, 12.494], [2.951, 5.472, 10.89], [2.245, 6.961, 6.254], [9.739, 0.756, 5.467], [1.118, 1.089, 11.466], [7.36, 10.162, 10.233], [4.377, 3.445, 7.035], [8.325, 4.834, 6.816], [2.793, 5.748, 7.182], [3.972, 4.904, 6.403], [1.731, 2.239, 9.105], [9.006, 8.667, 5.795], [5.005, 0.14, 12.403], [4.079, 9.393, 12.908], [6.05, 4.673, 9.043], [7.847, 0.278, 11.674], [5.438, 9.182, 6.871], [8.047, 7.608, 6.592], [8.058, 1.578, 7.238], [3.115, 2.765, 11.194], [3.603, 7.929, 10.773], [2.16, 9.079, 8.004], [0.265, 2.458, 7.044], [9.608, 6.411, 8.826], [4.755, 3.789, 8.595], [7.111, 3.926, 10.003], [2.81, 6.954, 13.052], [0.447, 10.128, 11.535], [3.973, 8.956, 6.196], [8.632, 4.288, 12.103], [6.451, 1.424, 7.116], [9.369, 10.255, 12.044], [3.367, 4.281, 13.164], [10.213, 9.863, 7.674], [10.101, 4.76, 11.478], [0.387, 3.493, 10.843], [1.187, 9.284, 5.597], [5.422, 5.968, 9.854], [4.201, 3.062, 12.38], [9.506, 5.06, 7.928], [9.686, 5.91, 10.378], [2.446, 5.471, 12.446], [5.422, 9.258, 8.514], [1.712, 4.614, 7.654], [3.032, 2.526, 6.921], [6.487, 8.022, 6.465], [5.645, 2.652, 6.404], [3.862, 6.495, 10.009], [9.346, 2.083, 6.378], [3.34, 6.514, 8.495], [2.411, 8.58, 6.468], [6.914, 4.845, 7.662], [6.612, 10.402, 12.714], [8.411, 7.38, 8.201], [0.391, 9.506, 10.07], [2.334, 4.275, 19.06], [1.605, 2.421, 10.691], [0.404, 7.352, 8.598], [8.251, 6.157, 5.878], [1.647, 2.975, 7.676], [6.047, 0.08, 6.312], [2.981, 8.376, 12.244], [5.942, 1.275, 8.648], [7.318, 3.438, 11.527], [10.173, 9.781, 6.053], [5.892, 10.428, 9.547], [8.738, 3.546, 5.894], [4.864, 0.187, 10.773], [0.667, 8.96, 8.618], [5.768, 3.582, 12.135], [1.519, 9.136, 12.292], [4.46, 1.562, 13.023], [7.085, 1.217, 20.485], [2.006, 4.414, 24.798], [9.003, 4.408, 24.804], [0.254, 0.272, 24.506], [0.259, 6.997, 25.9], [7.278, 7.951, 22.305], [5.548, 9.328, 22.745], [7.257, 5.523, 24.519], [5.768, 3.564, 18.989], [7.257, 0.274, 24.513], [5.508, 5.854, 26.33], [0.238, 2.994, 24.315], [3.755, 1.744, 25.899], [0.258, 7.739, 14.819], [2.004, 0.604, 26.316], [7.406, 3.802, 20.381], [5.503, 3.042, 26.284], [1.034, 2.073, 14.38], [2.014, 8.297, 26.262], [3.773, 8.246, 24.311], [0.25, 1.746, 25.898], [0.552, 5.76, 16.777], [3.764, 6.999, 25.899], [8.854, 1.525, 22.364], [9.01, 8.294, 26.276], [0.337, 0.412, 16.449], [2.01, 5.857, 26.322], [1.998, 3.044, 26.265], [5.509, 9.659, 24.795], [0.217, 7.917, 22.122], [9.006, 0.599, 26.324], [3.759, 0.274, 24.504], [5.514, 8.296, 26.274], [5.445, 10.282, 20.967], [7.23, 2.693, 22.132], [5.509, 4.408, 24.807], [4.346, 8.638, 20.63], [3.742, 2.442, 22.165], [2.112, 4.066, 22.395], [9.004, 10.495, 20.926], [5.501, 0.599, 26.322], [5.579, 1.606, 22.532], [6.709, 6.163, 21.044], [7.253, 1.745, 25.906], [7.334, 9.158, 20.788], [9.005, 9.658, 24.797], [9.662, 8.085, 17.335], [9.012, 5.852, 26.328], [3.763, 2.995, 24.318], [2.939, 0.615, 15.701], [3.761, 5.521, 24.514], [1.761, 0.239, 20.69], [2.023, 8.156, 17.043], [5.674, 4.371, 22.596], [3.719, 0.728, 21.041], [8.997, 3.042, 26.282], [7.251, 2.992, 24.321], [2.007, 9.663, 24.791], [1.947, 6.788, 22.257], [0.256, 5.52, 24.513], [3.627, 7.918, 22.267], [2.06, 9.324, 22.487], [0.17, 2.677, 22.155], [8.889, 4.106, 22.611], [0.149, 9.302, 20.679], [0.122, 6.505, 20.58], [1.791, 5.35, 20.732], [8.919, 6.784, 22.275], [0.253, 8.245, 24.314], [7.262, 6.999, 25.906], [8.953, 5.258, 20.856], [7.263, 8.243, 24.316], [1.85, 1.558, 22.348], [9.01, 9.305, 22.684], [2.339, 9.563, 19.034], [6.882, 2.069, 18.129], [5.272, 6.839, 17.498], [2.656, 2.945, 18.393], [5.898, 10.387, 18.853], [0.048, 1.319, 20.604], [6.81, 7.455, 17.363], [4.118, 2.939, 17.923], [2.678, 8.225, 18.484], [7.818, 1.901, 11.594], [5.469, 5.719, 21.854], [5.134, 5.612, 18.722], [1.508, 1.47, 15.872], [1.804, 2.904, 17.041], [5.46, 6.828, 22.935], [4.738, 6.295, 16.019], [2.402, 6.994, 19.274], [8.645, 5.859, 15.797], [0.416, 7.416, 16.453], [9.311, 3.378, 16.807], [7.118, 0.787, 18.903], [6.766, 4.477, 17.204], [4.211, 8.241, 17.997], [2.236, 1.762, 19.216], [8.497, 0.182, 18.814], [4.106, 5.859, 21.208], [4.63, 3.236, 20.53], [8.483, 4.804, 17.1], [8.862, 5.487, 18.683], [0.113, 4.06, 20.7]]}, "run_times": ["melt and quench of 2 cells with the learned potential PET-MAD, 64 runs (176 atoms): 3,109 to 8,227 s each on 4 vCPUs (AMD EPYC, Intel Xeon).", "r²SCAN relaxation, 126 runs (176 atoms): 161 to 2,006 s each on 16 vCPUs (AMD EPYC, Intel Xeon).", "HSE06 single point, 3 runs (176 atoms): 823 to 1,023 s each on 16 vCPUs (AMD EPYC)."]}